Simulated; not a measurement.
{"formula": "Ce2O3", "space_group": "P-3m1", "property": "the band gap in the modified Becke–Johnson potential, a semilocal stand-in for a hybrid", "method": {"name": "the mBJ potential, starting from the crystal as relaxed in r²SCAN+U (U = 1 eV on Ce)", "program": "VASP 6.6.1", "run_in": "mBJ", "in_general": "Tran and Blaha's potential (2009) is made for gaps. It is self-consistent on the ground state's structure and magnetic order, without spin–orbit coupling. In our tests against measured gaps, it erred by 0.2 eV without bias for 29 common s–p semiconductors, where r²SCAN was 0.55 too low. mBJ averaged 0.7 too low for wide-gap insulators, 0.4 for empty d shells and 1.3 for copper(I). Open d shells can be far off. VASP gives the potential and its levels, and our own scripts find the band edges.", "caveats": ["In an insulator, potentials of this kind put the f levels of Ce too near the Fermi level. So a real gap that involves them usually comes out too small, and is often missing where the shell holds electrons. With a partly filled shell mBJ's gap can also depend on the program. In our four tests, VASP and an all-electron code differed by 0.2 eV with Gd, and by 0.6 to 1.2 with Eu or Np, in both directions.", "The authors of mBJ fitted its two parameters to the measured band gaps of 23 solids, and this crystal may have been among them.", "A structure of 1926 has it in P321. This is the accepted one, in P-3m1."]}, "notes": ["In an insulator, potentials of this kind put the f levels of Ce too near the Fermi level. So a real gap that involves them usually comes out too small, and is often missing where the shell holds electrons. With a partly filled shell mBJ's gap can also depend on the program. In our four tests, VASP and an all-electron code differed by 0.2 eV with Gd, and by 0.6 to 1.2 with Eu or Np, in both directions."], "values": {"band_gap_in_mBJ_in_eV": 1.54, "excess_of_the_least_direct_gap_over_the_band_gap_in_mBJ_in_eV": 0.04}, "structure": {"cell": {"a": 3.877, "c": 6.091}, "sites": [["Ce", "2d", "1/3", "2/3", 0.2458], ["O", "1a", 0, 0, 0], ["O", "2d", "1/3", "2/3", 0.6457]], "relaxed_in": "r²SCAN+U (U = 1 eV on Ce)", "starting_structure": "a calculated one from the Materials Project"}, "notes_on_the_results": {"notes": ["Band gap in mBJ, by VASP, on the structure and in the magnetic order that r²SCAN+U gave: 1.54 eV, indirect, from Γ to K. The least direct gap is 1.58 eV, at K. It has no U, but was started by a run in r²SCAN with one, in the ground state's filling of the f orbitals, and kept that filling.", "The potential's strength c, which follows from the cell's mean of |∇ρ|/ρ, is 1.38. Becke and Johnson's own potential has c = 1.", "Band gap in r²SCAN+U itself, by our DFT code in the ground state: 1.33 eV, direct, at K.", "Moments within atomic spheres in mBJ: Ce 0.91 μB (r²SCAN+U has 0.92)."]}, "run_times": {"this_calculation": ["VASP, mBJ ground state and band-edge search, including its r²SCAN+U start (5 atoms, 144 k-points, spin-polarised): 2.2 min on 16 vCPUs (Intel Xeon)."]}}